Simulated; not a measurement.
{"formula": "CaZrSb", "space_group": "P4/nmm", "property": "relaxed structure and formation energy", "method": {"name": "r²SCAN+rVV10", "program": "dft", "known_error": "On compounds with a large volume per atom in our tests, it missed measured formation enthalpies by 0.06 eV per atom and volumes by 1.7% on average. Its competing phases and elements may have used any of our builds. Put on one zero, their energies agreed within 0.13 meV per atom in nine of ten, but about one magnetic run in fifty ended in another state."}, "notes": ["A learned potential took the relaxation's first steps, and DFT finished it. No distortion of lower symmetry was looked for, except any that an order of spins or orbitals brings, so the crystal may be unstable against one.", "The values with spin–orbit coupling rest on a further run, with no atom moved. All the others leave it out.", "The hull is built from a list of measured and predicted phases of these elements, in the same method. Most of those were relaxed by a learned potential and then loosely by DFT, which in a few left the potential's cell as it was.", "In our tests the cohesive energies of 22 transition metals missed by 0.4 eV per atom on average, and a compound carries its elements' errors in proportion.", "The states at the Fermi level are averaged over about 0.1 eV.", "Our list of phases has no other structure of this formula, so none was compared."], "structure": {"origin_choice": 2, "cell": {"a": 4.379, "c": 8.279}, "sites": [["Ca", "2c", 0.25, 0.25, 0.3446], ["Zr", "2a", 0.75, 0.25, 0], ["Sb", "2c", 0.25, 0.25, 0.7418]], "relaxed_in": "r²SCAN+rVV10", "before_relaxation": {"source": "a calculated one from the Open Quantum Materials Database", "space_group": "P4/nmm", "origin_choice": 2, "cell": {"a": 4.407, "c": 8.302}, "sites": [["Ca", "2c", 0.25, 0.25, 0.3438], ["Zr", "2a", 0.75, 0.25, 0], ["Sb", "2c", 0.25, 0.25, 0.7424]]}}, "values": {"formation_energy_eV_per_atom": -0.927, "energy_above_hull_meV_per_atom": 21, "cohesive_energy_eV_per_atom": 4.59, "band_gap_eV": 0.0, "states_at_fermi_level_per_eV_per_atom": 0.27, "unenhanced_sommerfeld_coefficient_mJ_per_K2_per_mol_of_atoms": 0.63, "density_g_per_cm3": 5.29, "volume_Å3_per_atom": 26.46, "magnetic_order": "none", "list_of_orders": [{"order": "parallel spins", "energy_meV_per_magnetic_atom": -2.9}, {"order": "no moments", "energy_meV_per_magnetic_atom": 0}], "formation_energy_with_spin_orbit_eV_per_atom": -0.926, "band_gap_with_spin_orbit_eV": 0.0, "states_at_fermi_level_with_spin_orbit_per_eV_per_atom": 0.27, "dimensions_of_bonding": 3, "is_polar": false, "nearest_neighbours_Å": {"Zr–Sb": 3.06, "Ca–Sb": 3.18}, "neighbours": {"Ca": "5 Sb (4 at 3.18 and 1 at 3.29 Å), 4 Zr at 3.60 Å and 4 Ca at 4.03 Å", "Zr": "4 Sb at 3.06 Å, 4 Zr at 3.10 Å and 4 Ca at 3.60 Å", "Sb": "4 Zr at 3.06 Å and 5 Ca (4 at 3.18 and 1 at 3.29 Å)"}, "lowest_mixture_of_other_formulas": [{"formula": "Ca5Sb3", "space_group": "Pnma", "share_of_atoms": 0.533, "formation_energy_eV_per_atom": -1.196, "structure_is_from": "the Materials Project"}, {"formula": "Zr3Sb", "space_group": "I-4", "share_of_atoms": 0.267, "formation_energy_eV_per_atom": -0.591, "structure_is_from": "the Materials Project"}, {"formula": "Zr2Sb", "space_group": "I4/mmm", "share_of_atoms": 0.2, "formation_energy_eV_per_atom": -0.765, "structure_is_from": "the Materials Project"}], "energy_above_that_mixture_meV_per_atom": 21}, "notes_on_the_results": {"notes": ["The formation energy is relative to fcc Ca, ω-Zr (lower in r²SCAN+rVV10 than its usual form) and rhombohedral Sb.", "The relaxed crystal is itself among the listed phases, one from OQMD.", "This is the lowest state found from seven collinear starts. The list's distances and energies, per Zr, are from rougher runs with fewer k-points, on the structure relaxed from parallel spins. With the full k-points, and relaxed only where that promised a gain, the lowest of them loses its moments.", "Its electrons could fill whole bands, but these overlap the next by at least 1.40 eV."]}, "run_times": {"relaxation_and_ground_state": ["The learned potential PET-MAD, first guess at the structure, which DFT may not use (6 atoms): 11 s on 4 vCPUs (AMD EPYC).", "r²SCAN+rVV10 single point, 10 runs (6 atoms): from 6 s (192 k-points, light settings) to 29 s (192 k-points, spin-polarised, light settings) on 4 vCPUs (AMD EPYC), summing to 2.2 min.", "r²SCAN+rVV10 single point, 3 runs (12 atoms, 128 k-points, spin-polarised, light settings): 7 to 10 s each on 16 vCPUs (AMD EPYC), summing to 27 s.", "r²SCAN+rVV10 relaxation (6 atoms, 216 k-points, 4 steps): 13 s on 4 vCPUs (AMD EPYC).", "r²SCAN+rVV10 single point with band energies (6 atoms, 294 k-points, bands at 148 k-points): 6 s on 16 vCPUs (AMD EPYC).", "r²SCAN+rVV10 single point with density of states (6 atoms, 128 k-points, 1,024-point k-mesh for the density of states): 17 s on 4 vCPUs (AMD EPYC).", "r²SCAN+rVV10+SOC single point with density of states (6 atoms, 128 k-points, 1,024-point k-mesh for the density of states): 17 s on 16 vCPUs (AMD EPYC).", "Together these used 25 vCPU-minutes."]}}